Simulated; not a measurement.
{"formula": "TlSb(SO4)2", "space_group": "P-3", "property": "Mössbauer parameters", "of": {"nucleus": "121Sb"}, "method": {"name": "r²SCAN", "program": "dft", "known_error": "In our tests its isomer shifts missed 16 measured ones by 0.5 mm/s on average, and its quadrupole couplings missed 83 measured ones of various elements, three of them Sb's, by 10% in the median."}, "notes": ["The parameters are for atoms at rest. Velocities are for the γ ray of 37.13 keV. The coupling is eQVzz, for the ground level's tabulated quadrupole moment Q of −543 mb (Stone, IAEA, INDC(NDS)-0833, 2021).", "The isomer shift is against InSb, from the density at the nucleus by a straight line that is fitted to the measured shifts of 16 sites. In our tests that line put InSb itself at +0.47 mm/s, and not at zero. How well it ranks similar crystals hasn't been tested.", "Spin–orbit coupling is left out, which can move the gradients at and beside Tl and Sb. In our tests it moved some heavy elements' by next to nothing, and Bi's in Bi₂Se₃ by over half.", "The remaining notes are on the crystal's structure and ground state.", "The gap in r²SCAN is typically 20 to 30% too narrow, by our tests.", "With spin–orbit coupling a gap in r²SCAN is usually too narrow, so it needn't be nearer the real one than the gap without."], "caution": "The crystal's structure or ground state is in some doubt; see the notes after the results.", "structure": {"cell": {"a": 5.033, "c": 8.59}, "sites": [["Tl", "1a", 0, 0, 0], ["Sb", "1b", 0, 0, 0.5], ["S", "2d", "1/3", "2/3", 0.2735], ["O", "2d", "1/3", "2/3", 0.1043], ["O", "6g", 0.0611, 0.3822, 0.334]], "relaxed_in": "r²SCAN", "starting_structure": "a calculated one, made by putting other elements into a structure from the Materials Project or the Crystallography Open Database and relaxing it with the learned potential PET-OMat"}, "values": {"sites": {"Sb": {"isomer_shift_mm_per_s": -13.07, "quadrupole_coupling_mm_per_s": 0.6, "Vzz_1e21_V_per_m2": -1.36, "asymmetry": 0, "Vzz_axis": "along c"}}}, "ground_state": {"method": "r²SCAN", "program": "dft", "energy_above_hull_meV_per_atom": 34, "magnetic_order": "none"}, "notes_on_the_results": {"notes": ["By Löwdin's projections, Sb's valence shell holds 1.94 s and 1.41 p electrons, of which the p orbital along the axis of Vzz holds 0.48 electrons, and the two across it 0.46 each on average. These counts move charge from anions to cations, so they compare only between sites with like neighbours, and to about 0.03 electron. In our tests an imbalance of under 0.2 electron followed the gradient poorly. In a few test crystals an s electron was worth about −19 mm/s of shift, and a p electron +1.", "The remaining notes are on the crystal's structure and ground state.", "The crystal lies 34 meV per atom above another structure of this formula, one built by analogy with a form of TlBiS₂O₈, in space group C2/c."]}, "run_times": {"this_property": ["r²SCAN single point with electric field gradients (12 atoms, 243 k-points): 27 s on 4 vCPUs (Intel Xeon).", "r²SCAN single point (12 atoms, 243 k-points): 30 s on 4 vCPUs (Intel Xeon).", "Together these used 3.8 vCPU-minutes."]}}